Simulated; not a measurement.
{"formula": "Pb3TiO6", "space_group": "Cmc2_1", "property": "Seebeck coefficient against doping and temperature", "of": {"carriers": "electrons"}, "method": {"name": "Boltzmann equation at a constant relaxation time, on r²SCAN's bands with spin–orbit coupling", "program": "The DFT code and BoltzTraP2 26.3.1", "known_error": "In our only tests with gaps over 1 eV in r²SCAN, on three oxides and TiCoSb, whose gaps reach 2.2 eV, it fell short of all 14 measured coefficients, typically by a third."}, "notes": ["BoltzTraP2 interpolated the bands from 144 k-points that symmetry leaves distinct, and misses further points near the edges by about 1 meV.", "Each mass is that of one parabolic band with as many electrons and the same conductivity or Seebeck coefficient.", "The values without an axis are for grains of all orientations side by side.", "While one sign of carrier conducts, the coefficient depends on how the relaxation time changes with energy, and not on its length. The second set of values has scattering in proportion to the density of states, which in doped crystals missed measurements by more, nearly always falling short, and sometimes had the wrong sign.", "The highest power factor is sought among the dopings of 10¹⁷ to 10²¹ per cm³ that give the coefficient the carriers' own sign, and leave the Fermi level within 0.5 eV of the gap.", "Doping only moves the Fermi level in the static crystal's bands, which is crude at 10²¹ per cm³. Phonon drag and polarons are left out, and whether the crystal can be so doped or so heated isn't calculated.", "The remaining notes are on the crystal's structure and ground state.", "The gap in r²SCAN is typically 20 to 30% too narrow, by our tests."], "values": {"net_doping_per_cm3": [1e+18, 1e+19, 1e+20, 1e+21], "seebeck_coefficient_microvolt_per_K": {"300 K": [-448, -256, -101, -34], "600 K": [-562, -366, -187, -59], "900 K": [-628, -437, -247, -86]}, "seebeck_coefficient_with_scattering_by_density_of_states_microvolt_per_K": {"300 K": [-382, -192, -38, 35], "600 K": [-481, -284, -100, 37], "900 K": [-549, -352, -160, 5]}, "seebeck_coefficient_by_axis_microvolt_per_K": {"a": {"300 K": [-452, -259, -107, -37], "600 K": [-570, -374, -194, -54], "900 K": [-629, -438, -247, -71]}, "b": {"300 K": [-434, -241, -75, 30], "600 K": [-523, -326, -138, -3], "900 K": [-572, -389, -196, -37]}, "c": {"300 K": [-450, -258, -104, -35], "600 K": [-567, -371, -192, -76], "900 K": [-645, -452, -263, -117]}}, "conductivity_over_relaxation_time_1e18_per_ohm_m_s": {"300 K": [0.038, 0.37, 3.0, 12], "600 K": [0.026, 0.25, 2.2, 10], "900 K": [0.016, 0.16, 1.4, 8.0]}, "conductivity_over_relaxation_time_by_axis_1e18_per_ohm_m_s": {"a": {"300 K": [0.058, 0.56, 4.8, 23], "600 K": [0.041, 0.4, 3.5, 18], "900 K": [0.026, 0.26, 2.4, 13]}, "b": {"300 K": [0.02, 0.19, 1.3, 1.5], "600 K": [0.011, 0.1, 0.8, 1.7], "900 K": [0.0055, 0.053, 0.45, 1.6]}, "c": {"300 K": [0.037, 0.36, 3.0, 12], "600 K": [0.025, 0.25, 2.2, 11], "900 K": [0.016, 0.16, 1.5, 9.1]}}, "undoped_seebeck_coefficient_microvolt_per_K": {"900 K": -198}, "undoped_seebeck_coefficient_with_scattering_by_density_of_states_microvolt_per_K": {"900 K": -631}, "undoped_seebeck_coefficient_by_axis_microvolt_per_K": {"a": {"900 K": -193}, "b": {"900 K": 206}, "c": {"900 K": -448}}, "undoped_conductivity_over_relaxation_time_1e18_per_ohm_m_s": {"900 K": 0.0019}, "undoped_conductivity_over_relaxation_time_by_axis_1e18_per_ohm_m_s": {"a": {"900 K": 0.0032}, "b": {"900 K": 0.00097}, "c": {"900 K": 0.0016}}, "undoped_carriers_of_each_sign_per_cm3": {"900 K": 7.8e+16}, "fermi_level_above_the_conduction_band_bottom_eV": {"300 K": [-0.07, -0.01, 0.09, 0.25], "600 K": [-0.21, -0.09, 0.04, 0.22], "900 K": [-0.4, -0.22, -0.03, 0.19]}, "conductivity_mass_in_electron_masses": {"300 K": [0.74, 0.76, 0.93, 2.3], "600 K": [1.1, 1.1, 1.3, 2.8], "900 K": [1.8, 1.8, 2.0, 3.5]}, "seebeck_mass_in_electron_masses": {"300 K": [0.7, 0.71, 0.79, 1.1], "600 K": [0.85, 0.86, 0.92, 1.0], "900 K": [1.0, 1.0, 1.0, 1.0]}, "highest_power_factor_over_relaxation_time_1e10_W_per_m_K2_s": {"300 K": 3.3, "600 K": 7.8, "900 K": 10}, "doping_at_that_power_factor_per_cm3": {"300 K": 5e+19, "600 K": 2e+20, "900 K": 3e+20}, "seebeck_coefficient_at_that_power_factor_microvolt_per_K": {"300 K": -139, "600 K": -157, "900 K": -178}, "gap_of_these_bands_eV": 1.33}, "structure": {"cell": {"a": 9.422, "b": 12.106, "c": 5.428}, "sites": [["Pb", "4a", 0, 0.092, 0], ["Pb", "8b", 0.1904, 0.3976, 0.0466], ["Ti", "4a", 0, 0.2729, 0.5668], ["O", "4a", 0, 0.234, 0.2396], ["O", "4a", 0, 0.4166, 0.5878], ["O", "8b", 0.1464, 0.0172, 0.2752], ["O", "8b", 0.1466, 0.2148, 0.7567]], "relaxed_in": "r²SCAN", "starting_structure": "a calculated one from the Alexandria database"}, "ground_state": {"method": "r²SCAN", "program": "dft", "energy_above_hull_meV_per_atom": 105, "magnetic_order": "none"}, "notes_on_the_results": {"notes": ["The bands have a gap of 1.33 eV, against a gap of 1.37 eV without spin–orbit coupling.", "Within 0.3 eV of their bottom, the conduction bands have minima at the zone-boundary point k = (0, 1, 0) (one valley). Here k is in the reciprocal axes of the conventional cell. Valleys with a barrier of under 15 meV between them count as one.", "The undoped values hang on the gap, and the coefficient above all on the assumption that electrons and holes have the same relaxation time. At 900 K they hold only for a perfect crystal, since a real one's defects can outnumber so few carriers. At 300 and 600 K the gap is too wide for the sums to give them."]}, "run_times": {"this_property": ["r²SCAN+SOC single point with band energies, 3 runs (20 atoms, 32 k-points): from 38 s (bands at 27 k-points) to 89 s (bands at 93 k-points) on 16 vCPUs (AMD EPYC), summing to 3.0 min.", "BoltzTraP2, band interpolation and Boltzmann transport (20 atoms, 18 bands, 144 irreducible k-points): 7 s on 4 vCPUs (AMD EPYC).", "BoltzTraP2, band interpolation and search for valleys (20 atoms, 18 bands, 144 irreducible k-points): 3 s on 4 vCPUs (AMD EPYC).", "Together these used 49 vCPU-minutes."]}}